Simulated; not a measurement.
{"formula": "Ga2SnO4", "space_group": "Ama2", "property": "surface energy and band edges", "of": {"face": "(0 1 0)", "terminations": ["2 Ga, with 3 O at 0.17 Å beneath it as cut", "Sn, with 2 O at 0.45 Å beneath it as cut"]}, "method": {"name": "r²SCAN on a slab, with HSE06 for the band edges that are marked so", "program": "dft", "known_error": "In our tests on ten faces, ionisation energies were on average 0.4 eV off in HSE06 and 0.8 in r²SCAN, and up to 1.1 and 1.7 too low (MgO), and seven faces' affinities 0.3 and 0.4 eV off on average, and up to 0.9 and 1.2; the surface energy is untested."}, "notes": ["The cut parts groups that share a corner in the crystal, and leaves the bridging O on only one of them. Such a face may bond again in a way that wasn't found, and lie much lower.", "The band edges are the crystal's own, and leave out the face's states in the gap, which either side may hold.", "The cut breaks 6.9 Sn–O (2.11 to 2.23 Å) and 4.6 Ga–O (1.82 Å) bonds per nm², for the two new faces together.", "The slab's two sides differ, so its energy and stress are their means, and any pair of numbers is in the order of the terminations.", "The slab is bare and stoichiometric. A learned potential (PET-OMat) chose its cut and starting positions, from which r²SCAN relaxed it, with its middle held. A reconstruction may have been missed.", "The values leave out spin–orbit coupling.", "The remaining notes are on the crystal's structure and ground state.", "The gap in r²SCAN is typically 20 to 30% too narrow, by our tests."], "caution": "Some of these results are doubtful; see the notes after them.", "structure": {"cell": {"a": 8.456, "b": 9.568, "c": 5.162}, "sites": [["Ga", "8c", 0.0514, 0.1704, 0], ["Sn", "4b", 0.25, 0.0469, 0.4752], ["O", "4a", 0, 0, 0.1324], ["O", "4b", 0.25, 0.1855, 0.158], ["O", "8c", 0.07, 0.1895, 0.647]], "relaxed_in": "r²SCAN", "starting_structure": "a calculated one, made by putting other elements into a structure from the Materials Project or the Crystallography Open Database and relaxing it with the learned potential PET-OMat", "slab": {"atoms": 70, "thickness_A": 23.9, "surface_cell": {"a": 5.16, "b": 8.46, "gamma": 90.0}}}, "values": {"mean_surface_energy_J_per_m2": 0.84, "ionisation_energy_eV": [6.4, 5.91], "electron_affinity_eV": [2.92, 2.42], "ionisation_energy_hse06_eV": [6.81, 6.25], "electron_affinity_hse06_eV": [2.65, 2.08], "empty_surface_states_below_conduction_bottom_eV": 0.54, "mean_tensile_surface_stress_averaged_over_directions_N_per_m": 0.0, "outer_atoms_move_out_from_slab_middle_A": [{"Ga": -0.37}, {"Sn": 0.32}]}, "ground_state": {"method": "r²SCAN", "program": "dft", "energy_above_hull_meV_per_atom": 69, "magnetic_order": "none"}, "notes_on_the_results": {"notes": ["Relaxing forms new Sn–O bonds of 1.99 Å in place of severed ones.", "It moves Sn atoms by up to 1.2 Å, so the values are of a face that has rearranged, and may no longer end as it was cut.", "Another cut of this face gives 0.78 J/m²."]}, "run_times": {"this_property": ["The learned potential PET-OMat, first guess at the structure, which DFT may not use (14 atoms): 8 s on 4 vCPUs (Intel Xeon).", "The learned potential PET-OMat, screening and relaxations of candidate slabs, 4 runs (at most 128 atoms): from 92 s (1 face) to 13 min (13 faces) on 16 vCPUs (AMD EPYC), summing to 21 min.", "r²SCAN single point, 13 runs (cell with vacuum): from 13 s (56 atoms, 6 k-points) to 3.4 min (70 atoms, 70 k-points) on 16 vCPUs, summing to 13 min.", "r²SCAN single point, 12 runs: from 8 s (14 atoms, 72 k-points) to 3.1 min (56 atoms, 12 k-points, cell with vacuum) on 4 vCPUs, summing to 9.2 min.", "r²SCAN relaxation in a fixed cell, 3 runs (cell with vacuum): from 56 s (28 atoms, 12 k-points, 6 steps) to 1.8 min (42 atoms, 8 k-points, 8 steps) on 4 vCPUs, summing to 4.2 min.", "r²SCAN relaxation in a fixed cell, 7 runs (cell with vacuum): from 29 s (42 atoms, 12 k-points, 6 steps) to 4.4 min (140 atoms, 4 k-points, 10 steps) on 16 vCPUs (Intel Xeon), summing to 10 min.", "r²SCAN single point with band energies, 5 runs (cell with vacuum): from 47 s (42 atoms, 16 k-points, bands at 38 k-points) to 5.5 min (140 atoms, 8 k-points, bands at 13 k-points) on 16 vCPUs (Intel Xeon), summing to 13 min.", "r²SCAN single point with band energies, 2 runs (14 atoms, bands at 1 k-point): 5 s (32 k-points) and 6 s (48 k-points) on 4 vCPUs (AMD EPYC).", "HSE06 single point (14 atoms, 32 k-points): 13 s on 16 vCPUs (AMD EPYC).", "HSE06 single point, 5 runs (cell with vacuum): from 55 s (28 atoms, 9 k-points) to 4.4 min (84 atoms, 3 k-points) on 16 vCPUs (Intel Xeon), summing to 10 min.", "Together these used 19 vCPU-hours.", "These runs were for 6 cuts of its faces together."]}}